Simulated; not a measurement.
{"formula": "K3PaU2Te6", "space_group": "C2/m", "property": "band gap", "method": {"name": "HSE06, without phonons or spin–orbit coupling", "program": "dft", "known_error": "In our tests HSE06 left no gap in two magnets that are measured to have one of about 1 eV or more."}, "notes": ["The calculation keeps the crystal's symmetry, so it could miss a gap that needs orbitals or charges to order, or atoms to pair.", "The remaining notes are on the crystal's structure and ground state.", "Few compounds of Pa have been made, so a missing competing phase is likelier than usual.", "A partly filled 5f shell has several states in r²SCAN, and a calculation can end in one that is up to 0.1 eV per atom above the lowest, with another gap and another ranking of the magnetic orders. In our tests, r²SCAN's volumes for metals with moments on uranium, plutonium or americium ran from 6% too small to 15% too large.", "The ground state's moments on protactinium and uranium are the spins alone, without the orbital moments that spin–orbit coupling brings. The real moments on protactinium and uranium, and their order, may be quite different, and in many such metals they vanish.", "DFT can miss strong correlation in the 5f bands of protactinium and uranium, so the real states at the Fermi level may be quite different.", "r²SCAN+rVV10 can give a metal moments that are too large, or that the real one lacks, and can choose the wrong order."], "caution": "Some of these results are doubtful; see the notes after them.", "values": {"band_gap_eV": 0.0}, "structure": {"cell": {"a": 7.751, "b": 13.521, "c": 8.64, "beta": 107.63}, "sites": [["K", "2a", 0, 0, 0], ["K", "4g", 0, 0.332, 0], ["Pa", "2d", 0, 0.5, 0.5], ["U", "4h", 0, 0.1655, 0.5], ["Te", "4i", 0.2434, 0, 0.7205], ["Te", "8j", 0.2378, 0.3346, 0.719]], "relaxed_in": "r²SCAN+rVV10", "starting_structure": "a calculated one from the Alexandria database"}, "ground_state": {"method": "r²SCAN+rVV10", "program": "dft", "energy_above_hull_meV_per_atom": 10, "band_gap_eV": 0.0, "band_gap_with_spin_orbit_eV": 0.0, "magnetic_order": "antiferromagnetic", "kind_of_order_is_decided_in_this_method": false}, "notes_on_the_results": {"notes": ["HSE06's state is the lower of two that were found with the d or f orbitals filled differently, by 11 meV per atom.", "The remaining notes are on the crystal's structure and ground state.", "The magnetic order is undecided, since the lowest states are too close to rank with confidence.", "Spin–orbit coupling takes the ground state's density of states at the Fermi level from 0.29 to 0.35 per eV per atom."]}, "run_times": {"this_property": ["HSE06 single point with band energies, 3 runs (24 atoms, 12 k-points, bands at 6 k-points, spin-polarised): 82 min to 3.0 h each on 32 vCPUs (Intel Xeon), summing to 6.2 h.", "PBEsol+U single point, 3 runs (24 atoms, 4 k-points, spin-polarised): 2.0 to 16 min each on 4 vCPUs (Intel Xeon), summing to 20 min.", "PBEsol+U search for the lowest filling of the orbitals (24 atoms, 4 k-points, spin-polarised, light settings): 8.7 min on 16 vCPUs (Intel Xeon).", "HSE06 single point with band energies, with its SCF unconverged, 3 runs (24 atoms, 12 k-points, bands at 6 k-points, spin-polarised): 7.3 to 13 min each on 32 vCPUs (Intel Xeon), summing to 28 min.", "Together these used 216 vCPU-hours."]}}